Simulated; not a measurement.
{"property": "adsorption energy", "adsorbate": "Hf(NMe2)4", "adsorbate_name": "tetrakis(dimethylamido)hafnium", "adsorbate_formula": "C8H24HfN4", "surface": "bare TiN(100)", "series": ["Adsorption of compounds of Hf on bare TiN(100), changing the ligands", "Adsorption of the compounds M(NMe2)4 on bare TiN(100), changing the central atom M", "Adsorption of Hf(NMe2)4 on the bare (100) faces of cubic nitrides and carbides, changing the compound", "Adsorption of Hf(NMe2)4 on the metals, nitrides and oxides that meet in selective deposition, changing the surface"], "definition": "The energy of the slab with one adsorbate, less those of the relaxed clean slab and the free adsorbate, so that a negative one means binding. It has no zero-point, thermal or spin–orbit term.", "method": "Plane-wave PAW DFT, with a dipole correction and Gaussian smearing of 0.2 eV, extrapolated to none. r²SCAN+rVV10 relaxed the slabs at a cutoff of 570 eV with a shifted 2×2 mesh, and their energies are single points with a Γ-centred 3×3 mesh. rev-vdW-DF2 and vdW-DF2 each relaxed the lowest structure and its references again, with no search of its own (so a looser form may be lower in it) and with the slab scaled to its own lattice, at 510 eV (570 for vdW-DF2). The free adsorbate is in a box, at Γ with 0.01 eV of smearing, relaxed from a conformer that the learned potential OrbMol chose. The DFT code's cutoffs are the middle of a smooth edge, and its single points have its search for lower electronic states. The slab's runs have no spin.", "slab": "The slab was cut from the bulk crystal, with 4 atomic layers. The lowest 2 are held at the bulk's places. Its cell has 52 Ti and 52 N, and one adsorbate on one side, which is 0.86 per nm².", "search": "The learned potential PET-MAD with D3 and another learned potential proposed poses from 240 starts and 72 further moves. DFT took a few steps in 5 trials, and went on to relax 2. The search was for the whole molecule, and didn't look for its reactions, whose products may lie much lower. Starts were put in contact, so a barrier may lie between the gas and a structure here.", "known_errors": "Against 5 measured energies of small molecules on RuO₂, IrO₂ and TiN, r²SCAN+rVV10 failed our check. It missed them by 0.47 eV on average (41% of their mean), mostly binding too strongly. The other methods' errors in the energies were 31% in rev-vdW-DF2, 17% in vdW-DF2 and 36% in RPBE. None of those adsorbates had Hf. Against the RPA on its own structures, on Cu, Ru, Mo and TiN, r²SCAN+rVV10 bound molecules more strongly by 0.42 eV on average (44%, in 38 cases), and atoms and radicals by 0.45 eV (12%, in 17). rev-vdW-DF2 did so by 21% and 13%. In 70 random cases, two searches that were at least as thorough as this one differed by over 0.05 eV in five (by up to 1.2 eV, or about 50%), and in a sixth only one of them found a minimum with the molecule whole. So a lower structure is missed in a few per cent or more. In 25 cases, 1.3 to 2 times the area moved the energy by 0.02 eV on average (1%), and 0.19 at most. On ten metallic faces two more held layers moved CO's and O's energies by 0.06 eV on average (2%), and by 0.13 at most. ", "adsorption_energy_eV": {"r²SCAN+rVV10": -3.03, "rev-vdW-DF2": -2.52, "vdW-DF2": -1.84}, "agreement": "The 3 functionals agree on the sign. They span 1.19 eV, or 39% of r²SCAN+rVV10's value.", "log10_of_the_desorption_rate_per_s": {"about": "Only an estimate, which takes the binding energy for the barrier. Its prefactor of 1e16 per second is assumed, and could be off by two or three powers of ten. Each 0.1 eV of error in the energy is about another, and r²SCAN+rVV10 mostly binds too strongly, so the true rate is probably higher, and may lie outside the range. A reaction may come first.", "150 °C": {"r²SCAN+rVV10": -20, "range_over_the_functionals": [-20, -6]}, "300 °C": {"r²SCAN+rVV10": -11, "range_over_the_functionals": [-11, 0]}}, "in_r²SCAN+rVV10": {"geometry": {"about": "A bond here is a distance within 0.4 Å of the sum of two covalent radii, or 0.3 Å with H.", "binding": "Its Hf is bonded to 1 N of the surface; 3 of its N are each bonded to 1 Ti of the surface.", "bonds_to_the_surface": {"adsorbate Hf (which had bonds to 4 N) to surface N (which had bonds to 5 Ti)": {"ang": [2.29], "bond_index_ICOBI": [0.51]}, "adsorbate N (which had bonds to 2 C and 1 Hf) to surface Ti (which had 5 N among its neighbours)": {"ang": [2.28, 2.29, 2.39], "bond_index_ICOBI": [0.35, 0.35, 0.26]}}, "height_of_its_lowest_N_over_the_outermost_N_and_Ti_ang": 2.33, "its_most_changed_bonds_free_and_adsorbed_ang": {"Hf–N": [[2.034, 2.197], [2.035, 2.191], [2.034, 2.1], [2.034, 2.098]], "C–N": [[1.445, 1.466], [1.445, 1.464], [1.445, 1.461], [1.449, 1.465]]}, "largest_move_in_the_slab_but_for_H_ang": {"Ti": 0.17}, "shortest_distance_to_its_periodic_images_ang": 3.33}, "parts_of_the_energy_eV": {"straining_the_slab": 0.59, "straining_the_adsorbate": 1.92, "between_its_periodic_images_without_the_slab": -0.04, "joining_the_two_in_those_shapes": -5.5}, "rVV10's_term_within_the_whole_eV": -1.27, "bader_charges_e": {"net_on_the_adsorbate's_atoms": -0.22, "at_its_closest_bonds_before_and_after": {"adsorbate Hf (which had bonds to 4 N)": [2.4, 2.37], "surface N (which had bonds to 5 Ti)": [-1.78, -1.9], "adsorbate N (which had bonds to 2 C and 1 Hf)": [-1.27, -1.25], "surface Ti (which had 5 N among its neighbours)": [1.84, 1.9]}}, "dipole_of_the_free_adsorbate_debye": 0.01, "work_function_clean_and_covered_eV": [2.78, 2.39], "d_band_centre_of_the_clean_site_from_the_fermi_level_eV": {"Ti": 0.83}, "other_relaxed_structures": [{"binding": "Its Hf is bonded to 1 N of the surface; 2 of its N are each bonded to 1 Ti of the surface.", "closest_bonds": ["adsorbate Hf (which had bonds to 4 N) to surface N (which had bonds to 5 Ti), 2.13 Å", "adsorbate N (which had bonds to 2 C and 1 Hf) to surface Ti (which had 5 N among its neighbours), 2.24 Å"], "energy_from_the_same_zero_eV": -2.99}], "structure": {"about": "In Å, from the slab's nearest atom, with z along the outward normal.", "cell_ang": [[10.77, 0.0, 0.0], [0.0, 10.77, 0.0], [0.0, 0.0, 30.0]], "adsorbate": ["Hf -0.96 2.01 2.39", "C 0.74 4.58 2.79", "N -0.56 4.17 2.27", "C -1.54 5.02 2.96", "H 1.02 5.59 2.44", "H 0.74 4.60 3.88", "H 1.54 3.91 2.45", "H -1.60 4.78 4.03", "H -2.54 4.90 2.52", "H -1.27 6.07 2.84", "C -3.51 0.28 2.68", "N -3.01 1.60 2.28", "C -4.03 2.57 2.68", "H -4.50 0.11 2.22", "H -2.84 -0.51 2.36", "H -3.66 0.20 3.76", "H -3.79 3.56 2.30", "H -4.13 2.64 3.77", "H -5.01 2.28 2.28", "C 1.55 0.43 2.80", "N 0.21 0.17 2.26", "C -0.29 -1.02 2.97", "H 1.93 1.40 2.46", "H 2.28 -0.32 2.46", "H 1.54 0.42 3.89", "H -1.21 -1.38 2.52", "H 0.44 -1.84 2.88", "H -0.47 -0.81 4.03", "C 0.37 2.36 5.24", "N -0.83 2.05 4.49", "C -1.89 1.79 5.44", "H 1.22 2.55 4.59", "H 0.23 3.24 5.88", "H 0.65 1.53 5.91", "H -2.83 1.56 4.94", "H -1.65 0.94 6.10", "H -2.07 2.65 6.10"], "nearest_atoms_of_the_slab": ["Ti 0.00 0.00 0.00", "Ti -0.83 4.22 0.00", "N -0.46 2.10 0.16", "Ti -2.62 1.67 -0.07", "N -2.96 3.77 -0.01", "N -2.12 -0.40 -0.01", "N -4.64 1.26 -0.07", "Ti -4.19 -0.82 -0.17", "N 1.23 4.60 -0.06", "N 2.05 0.44 -0.07", "Ti -5.04 3.36 -0.17", "Ti 0.80 6.68 -0.17", "N -1.27 6.26 0.00", "Ti 1.68 2.52 -0.16", "N 0.39 -2.05 -0.01", "Ti -1.69 -2.46 -0.16", "Ti 2.47 -1.63 -0.17", "Ti -3.35 5.84 -0.16", "N -6.25 -1.22 0.00", "N -7.08 2.93 0.01", "Ti -6.66 0.85 -0.19", "Ti 3.28 5.01 -0.17", "N -5.42 5.42 0.00", "N 2.87 7.07 -0.01", "N -3.76 -2.87 0.00"]}}, "as_the_other_functionals_relaxed_it": {"rev-vdW-DF2": {"lattice_longer_by_percent": 0.1, "bond_from_its_Hf_to_N_ang": 2.31}, "vdW-DF2": {"lattice_longer_by_percent": 2.5, "bond_from_its_Hf_to_N_ang": 2.37}}, "orbital_levels_from_the_vacuum_eV": {"about": "An empty level within 1.2 eV of the vacuum is left out.", "r²SCAN+rVV10": {"free_adsorbate": {"highest_filled": -4.74}}}, "runs_below": "They are those on the slab with its adsorbate, and any that ran out of memory. The references' had like inputs, and are left out with their warnings. The first steps were stopped after six on purpose, which the DFT code can call a failure.", "run_times": ["run in the DFT code that needed more memory: 73 s on 8 vCPUs (AMD EPYC).", "relaxations with a learned potential, and not DFT, 2 runs (141 atoms): 7 to 75 s each on one shared H100.", "anneals by molecular dynamics, and relaxations with a learned potential, and not DFT (141 atoms): 56 s on one shared H100.", "search for poses with the learned potential PET-MAD-S 1.6.0 and D3 (141 atoms): 1,565 s on 16 vCPUs (Intel Xeon).", "r²SCAN+rVV10 first steps from several poses in the DFT code, 2 runs (141 atoms): 256 to 1,136 s each on 8 vCPUs (AMD EPYC).", "r²SCAN+rVV10 relaxation, 2 runs (141 atoms): 89 to 274 s each on 8 vCPUs (AMD EPYC).", "r²SCAN+rVV10 single point, 2 runs (141 atoms): 269 to 469 s each on 16 vCPUs (AMD EPYC).", "rev-vdW-DF2 relaxation (141 atoms): 388 s on 8 vCPUs (Intel Xeon).", "rev-vdW-DF2 single point (141 atoms): 78 s on 16 vCPUs (AMD EPYC).", "vdW-DF2 relaxation (141 atoms): 367 s on 8 vCPUs (AMD EPYC).", "vdW-DF2 single point (141 atoms): 87 s on 16 vCPUs (AMD EPYC)."]}